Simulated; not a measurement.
{"formula": "V3Cr5", "space_group": "P4/mmm", "property": "magnetic ground state among collinear orders", "method": {"name": "r²SCAN", "program": "dft", "known_error": "On metals of V to Ni other than oxides and halides in our tests, it told rightly whether a magnet has a net moment or is an antiferromagnet in 82 of 96, made strong magnets' net moments 14% too large on average, and gave moments to 13 of 22 that have no magnetic order. Its competing phases and elements may have used any of our builds. Put on one zero, their energies agreed within 0.13 meV per atom in nine of ten, but about one magnetic run in fifty ended in another state."}, "notes": ["The moments are spins alone, and a site's is that within a sphere whose radius is about 0.4 of its atom's shortest bond.", "A label such as V1 counts that element's sites, in the structure's order.", "Moments that are too large can reverse the polarisation's sign, as they do in iron.", "r²SCAN puts the magnetic metals Cr, Fe and Co too low in energy beside many of their compounds, so one that has been made can seem unstable, most of all where that element is among its competing phases.", "In our tests r²SCAN made most magnetic metals' net moments too large, a few by over half. A weak moment can be several times too large, and even a large one may not be real."], "caution": "Some of these results are doubtful; see the notes after them.", "values": {"magnetic_order": "ferrimagnetic", "kind_of_order_is_decided_in_this_method": true, "net_moment_μB_per_formula_unit": 0.67, "magnetisation_T": 0.076, "site_moments_μB": {"V1": 1.22, "V2": -1.07, "Cr1": 1.56, "Cr2": 2.02, "Cr3": -1.99}, "spin_polarisation_at_fermi_level_percent": -22, "list_of_orders": [{"order": "the ground state's order (spins opposed in all of the Cr2–Cr3 pairs at 2.52 Å and all of the Cr1–V2 pairs at 2.53 Å)", "energy_meV_per_magnetic_atom": 0}, {"order": "spins opposed in all of the Cr2–Cr3 pairs at 2.52 Å and half of the Cr1–V2 pairs at 2.53 Å (0.4 to 1.0 μB on only 2/3 of the V)", "energy_meV_per_magnetic_atom": 26}, {"order": "no moments", "energy_meV_per_magnetic_atom": 88}]}, "structure": {"cell": {"a": 2.936, "c": 11.833}, "sites": [["V", "1a", 0, 0, 0], ["V", "2h", 0.5, 0.5, 0.3778], ["Cr", "1b", 0, 0, 0.5], ["Cr", "2g", 0, 0, 0.2482], ["Cr", "2h", 0.5, 0.5, 0.1271]], "relaxed_in": "r²SCAN", "starting_structure": "a calculated one from the Open Quantum Materials Database"}, "ground_state": {"method": "r²SCAN", "program": "dft", "energy_above_hull_meV_per_atom": 28}, "notes_on_the_results": {"notes": ["By their coarse meshes of k-points, the list's energies can be several meV off.", "The polarisation is averaged over about 0.1 eV, and is negative since it favours the minority spin.", "Spins are opposed in all of the Cr2–Cr3 pairs at 2.52 Å and in all of the Cr1–V2 pairs at 2.53 Å.", "This is the lowest state found from 83 collinear starts. The list's distances and energies, per V or Cr atom, are from rougher runs with fewer k-points, on the structure relaxed from parallel spins. Some spins of a parallel start turned over by themselves, so there is no relaxed parallel state to compare with."]}}